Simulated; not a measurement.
{"formula": "YAgAu2Zn2", "space_group": "P-3m1", "property": "orbital make-up of the electronic states", "method": {"name": "r²SCAN, with Löwdin's projections of the states", "program": "our DFT code", "known_error": "In our tests on 61 crystals, our DFT code and VASP agreed within 0.05 eV on a centre and 1 point on a share nine times in ten, but another choice of orbitals often changes a share by 10 to 60% of itself, and typically moves a centre by 0.1 eV, or by 0.3 for an early metal's d and 0.7 for a metal's p."}, "notes": ["Our DFT code projects the states on free atoms' orbitals, made orthogonal by Löwdin's method, and our own script averages over energy, so counts and shares are approximate.", "A shell's centre is the mean energy of the middle 80% of its filled states, over all its element's atoms, and its marks are the means around their 10% and 90% points. Its count includes its share of the bonds, so a formally empty shell has one too.", "In our tests against measurement (in arXiv:1505.05245 and arXiv:2007.11150), r²SCAN put the d states of Zn and Cd 1.6 to 3.2 eV too high.", "Energies are from the Fermi level, and states are counted down to −12 eV, or −17 for Y 4d and Zn 3d. A shell may have gaps between its marks, so its centre is a mean and needn't be a level. Weight in a distant band can pull a mark far out, and the centre too.", "Densities of states are of both spins, and are converged to about 5%, except beside narrow peaks and in dips. Those at the Fermi level are averaged over about 0.1 eV, so beside a steep edge they take in its tail.", "The d shell of Y is wide enough to take in part of the neighbours' states, so its weight in the filled states and at the Fermi level can be too high.", "These states are calculated without spin–orbit coupling, which would split Au 5d."], "caution": "Some of these results are doubtful; see the notes after them.", "structure": {"cell": {"a": 4.468, "c": 6.442}, "sites": [["Y", "1a", 0, 0, 0], ["Ag", "1b", 0, 0, 0.5], ["Au", "2d", "1/3", "2/3", 0.2611], ["Zn", "2d", "1/3", "2/3", 0.6895]], "relaxed_in": "r²SCAN", "starting_structure": "a calculated one from the Alexandria database"}, "values": {"filled_shells": {"Y 4d": {"electrons_per_atom": 2.3, "centre_eV": -2.68, "lower_mark_eV": -6.4, "upper_mark_eV": -0.3}, "Ag 4d": {"electrons_per_atom": 9.8, "centre_eV": -5.05, "lower_mark_eV": -6.4, "upper_mark_eV": -3.9}, "Au 5d": {"electrons_per_atom": 9.7, "centre_eV": -5.03, "lower_mark_eV": -6.6, "upper_mark_eV": -4.1}, "Zn 3d": {"electrons_per_atom": 10.0, "centre_eV": -7.6, "lower_mark_eV": -7.8, "upper_mark_eV": -6.6}}, "states_at_the_fermi_level_per_eV_per_atom": 0.37, "mean_states_per_eV_per_atom_in_ranges_from_the_fermi_level": {"−1.5 to 0 eV": 0.34, "−0.3 to 0 eV": 0.42, "0 to 0.3 eV": 0.36, "0 to 1.5 eV": 0.41}, "shares_at_the_fermi_level_percent": {"Y 4d": 36, "Au 5d": 6, "Ag 4d": 2, "Zn 3d": 1, "the rest": 56}, "states_at_the_fermi_level_per_eV_per_atom_of_its_element": {"Y 4d": 0.8, "Ag 4d": 0.042, "Au 5d": 0.064, "Zn 3d": 0.006}}, "ground_state": {"method": "r²SCAN", "program": "our DFT code", "energy_above_hull_meV_per_atom": 1, "magnetic_order": "none"}, "notes_on_the_results": {"notes": ["Within 1.5 eV of the Fermi level the density of states, per eV and atom and averaged over about 0.1 eV, is highest (0.48) at the upper end of that range. Within 1.5 eV of the Fermi level it is lowest (0.29) at −0.60 eV.", "The rest of the states lies in shells that aren't named, such as most elements' outer s, or in no orbital, as between the atoms. At the Fermi level it is so large that the named shells are a poor description. Most metals' empty p shells aren't projected on, so their neighbours' counts and shares take in part of that weight."]}, "run_times": {"this_property": ["Our DFT code, r²SCAN single point with density of states (6 atoms, 486 k-points, 2,890-point k-mesh for the density of states): 14 s on 16 vCPUs (AMD EPYC)."]}}